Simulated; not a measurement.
{"formula": "RhPO4", "space_group": "Imma", "property": "Seebeck coefficient against doping and temperature", "of": {"carriers": "electrons"}, "method": {"name": "Boltzmann equation at a constant relaxation time, on HSE06's bands with spin–orbit coupling, as our own script fitted them to its levels and r²SCAN's", "program": "The DFT code and BoltzTraP2 26.3.1", "known_error": "In our only tests with gaps over 1 eV in r²SCAN, on three oxides and TiCoSb, whose gaps reach 2.2 eV, it fell short of all 14 measured coefficients, typically by a third. Our checks add no k-points between the lines that a note describes, so a value can occasionally be off by several times what they show, above all where many bands cross near an edge, as in a supercell."}, "notes": ["Each mass is that of one parabolic band with as many electrons and the same conductivity or Seebeck coefficient.", "While one sign of carrier conducts, the coefficient depends on how the relaxation time changes with energy, and not on its length. The second set of values has scattering in proportion to the density of states, which in doped crystals missed measurements by more, nearly always falling short, and sometimes had the wrong sign.", "The highest power factor is sought among the dopings of 10¹⁷ to 10²¹ per cm³ that give the coefficient the carriers' own sign, and leave the Fermi level within 0.5 eV of the gap.", "Doping only moves the Fermi level in the static crystal's bands, which is crude at 10²¹ per cm³. Phonon drag and polarons are left out, and whether the crystal can be so doped or so heated isn't calculated.", "The remaining notes are on the crystal's structure and ground state.", "In our tests on compounds of Rh, Ir, Pd, Pt or Au with oxygen or a halogen, the gap in r²SCAN was typically 30 to 50% narrower than HSE06's, which may itself be too wide."], "caution": "Some of these results are doubtful; see the notes after them.", "values": {"net_doping_per_cm3": [1e+18, 1e+19, 1e+20, 1e+21], "seebeck_coefficient_microvolt_per_K": {"300 K": [-658, -460, -271, -89], "600 K": [-725, -527, -329, -130], "900 K": [-755, -557, -358, -159]}, "seebeck_coefficient_with_scattering_by_density_of_states_microvolt_per_K": {"300 K": [-564, -368, -191, -79], "600 K": [-678, -480, -286, -101], "900 K": [-719, -521, -323, -126]}, "seebeck_coefficient_by_axis_microvolt_per_K": {"a": {"300 K": [-568, -370, -181, null], "600 K": [-721, -524, -333, -202], "900 K": [-824, -626, -430, -256]}, "b": {"300 K": [-663, -465, -275, -86], "600 K": [-721, -522, -324, -120], "900 K": [-745, -547, -348, -145]}, "c": {"300 K": [-613, null, null, null], "600 K": [-861, -663, -469, -275], "900 K": [-874, -675, -476, -268]}}, "conductivity_over_relaxation_time_1e18_per_ohm_m_s": {"300 K": [0.027, 0.27, 2.6, 23], "600 K": [0.022, 0.22, 2.2, 19], "900 K": [0.017, 0.17, 1.7, 15]}, "conductivity_over_relaxation_time_by_axis_1e18_per_ohm_m_s": {"a": {"300 K": [0.0034, 0.034, 0.28, null], "600 K": [0.0018, 0.018, 0.17, 1.3], "900 K": [0.0017, 0.017, 0.16, 1.6]}, "b": {"300 K": [0.075, 0.75, 7.4, 68], "600 K": [0.062, 0.62, 6.1, 53], "900 K": [0.047, 0.47, 4.7, 40]}, "c": {"300 K": [0.0015, null, null, null], "600 K": [0.002, 0.02, 0.21, 2.7], "900 K": [0.003, 0.03, 0.3, 3.5]}}, "fermi_level_above_the_conduction_band_bottom_eV": {"300 K": [-0.12, -0.06, 0.0, 0.1], "600 K": [-0.31, -0.19, -0.07, 0.08], "900 K": [-0.52, -0.35, -0.16, 0.04]}, "conductivity_mass_in_electron_masses": {"300 K": [1.1, 1.1, 1.1, 1.2], "600 K": [1.3, 1.3, 1.3, 1.5], "900 K": [1.6, 1.6, 1.6, 1.9]}, "seebeck_mass_in_electron_masses": {"300 K": [3.6, 3.6, 3.7, 3.1], "600 K": [3.0, 3.0, 3.0, 2.5], "900 K": [2.5, 2.5, 2.5, 2.2]}, "highest_power_factor_over_relaxation_time_1e10_W_per_m_K2_s": {"300 K": 27, "600 K": 37, "900 K": 40}, "doping_at_that_power_factor_per_cm3": {"300 K": 4e+20, "600 K": 5e+20, "900 K": 7e+20}, "seebeck_coefficient_at_that_power_factor_microvolt_per_K": {"300 K": -165, "600 K": -187, "900 K": -192}, "gap_of_these_bands_eV": 3.14}, "structure": {"cell": {"a": 10.419, "b": 13.165, "c": 6.413}, "sites": [["Rh", "4a", 0, 0, 0], ["Rh", "8g", 0.25, 0.1314, 0.25], ["P", "4e", 0, 0.25, 0.0808], ["P", "8g", 0.25, 0.5758, 0.25], ["O", "8h", 0, 0.1535, 0.9522], ["O", "8i", 0.1223, 0.25, 0.2267], ["O", "16j", 0.1373, 0.0069, 0.2223], ["O", "16j", 0.2243, 0.1386, 0.5604]], "relaxed_in": "r²SCAN", "starting_structure": "a calculated one from the Materials Project"}, "ground_state": {"method": "r²SCAN", "program": "dft", "energy_above_hull_meV_per_atom": 0, "magnetic_order": "none"}, "notes_on_the_results": {"notes": ["The bands are r²SCAN's, corrected by a fit to HSE06's own levels at 36 k-points. Near the edges the fit misses a point that is left out of it by about 4 meV, on average.", "The bands have a gap of 3.14 eV, against a gap of 1.51 eV in r²SCAN with spin–orbit coupling.", "Within 0.3 eV of their bottom, the conduction bands have minima at Γ (one valley), at a point near k = (0.33, 0, 0) (2 valleys, 0.13 eV higher) and at a point near k = (0.61, 0.25, 0) (4 valleys, 0.24 eV higher). Here k is in the reciprocal axes of the conventional cell. Valleys with a barrier of under 15 meV between them count as one. Where two bands cross, the interpolation can make the crossing look like a valley.", "The sums count the calculated bands' states within 1.2 eV of the band edges, with BoltzTraP2's limit on the Fermi function's argument (fd._FD_XMAX) set to 60. For the second set, our script finds the mean squared velocity at each energy in bins of 0.005 meV, on up to eight randomly shifted k-meshes.", "BoltzTraP2 interpolated the bands from 817 k-points that symmetry leaves distinct, and misses further points near the edges by about 1 meV. The crystal's lattice planes lie up to 8.2 Å apart, so each k-point near a band edge was put on a line of 16 across the zone, at right angles to those planes. As a check, the sums were repeated with lines of half as many, with other random shifts. That changes the given tables of Seebeck coefficients and conductivities by 1% or less, with a coefficient's size taken as at least 86 μV/K and at most 500. The values along an axis are null wherever it conducts under 2% as well as the best, since the fit's errors of a few meV can exceed the bands' own dispersion along it.", "The values without an axis are for grains of all orientations side by side. It can conduct under 5% as well along a and along c as it does at best, so the coefficient there is of little use."]}, "run_times": {"this_property": ["r²SCAN+SOC single point with band energies, 9 runs (36 atoms, 24 k-points): from 14 s (bands at 4 k-points) to 68 s (bands at 54 k-points) on 16 vCPUs, summing to 6.7 min.", "Gaussian-process model of a hybrid's correction to the bands, 3 runs: 2 to 3 s each on 4 vCPUs (Intel Xeon), summing to 7 s.", "HSE06+SOC single point with band energies, 5 runs (36 atoms, 16 k-points, bands at 6 k-points, light settings): 3.5 to 4.0 min each on 16 vCPUs (AMD EPYC), summing to 19 min.", "r²SCAN+SOC single point with band energies, 11 runs (36 atoms, 24 k-points): from 57 s (bands at 52 k-points) to 13 min (bands at 53 k-points) on 16 vCPUs (Intel Xeon), summing to 36 min.", "BoltzTraP2, band interpolation and Boltzmann transport, 2 runs (36 atoms, 26 bands): 28 s (718 irreducible k-points) and 40 s (817 irreducible k-points) on 4 vCPUs (AMD EPYC).", "BoltzTraP2, band interpolation and search for valleys (36 atoms, 26 bands, 242 irreducible k-points): 4 s on 4 vCPUs (AMD EPYC).", "Together these used 16 vCPU-hours."]}}